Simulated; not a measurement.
{"formula": "CsLaP4O12", "space_group": "P2_1", "property": "relaxed structure and ground state", "method": {"name": "PBE", "program": "VASP 6.6.1", "in_general": "The crystal is relaxed with density functional theory in VASP, a plane-wave PAW code, using PBE, a GGA functional, with spin. DFT starts from a learned potential's guess (PET-MAD or PET-OMat) where that lies near the starting structure, and from the starting structure too where the guess goes far. A few collinear magnetic orders are tried wherever a moment survives, and the relaxation keeps the starting symmetry unless such an order lowers it. All this is at 0 K, for perfectly ordered crystals, without zero-point energy, spin–orbit coupling, a Hubbard U or long-range dispersion forces. VASP gives the energies, forces and stresses, and our own optimiser moves the atoms and the cell, with the stress corrected for the finite cutoff."}, "structure": {"cell": {"a": 7.322, "b": 9.428, "c": 8.976, "beta": 99.44}, "sites": [["Cs", "2a", 0.171, 0.0024, 0.1734], ["La", "2a", 0.2987, 0.8354, 0.698], ["P", "2a", 0.1469, 0.4604, 0.5433], ["P", "2a", 0.1935, 0.4096, 0.2271], ["P", "2a", 0.4146, 0.6118, 0.0745], ["P", "2a", 0.4373, 0.2268, 0.6242], ["O", "2a", 0.0066, 0.868, 0.8161], ["O", "2a", 0.0391, 0.8902, 0.4912], ["O", "2a", 0.1634, 0.5953, 0.6325], ["O", "2a", 0.2282, 0.4903, 0.3893], ["O", "2a", 0.2256, 0.5391, 0.1157], ["O", "2a", 0.2876, 0.3493, 0.6394], ["O", "2a", 0.3415, 0.2993, 0.2278], ["O", "2a", 0.3467, 0.0851, 0.5938], ["O", "2a", 0.3556, 0.6851, 0.9275], ["O", "2a", 0.43, 0.7808, 0.4731], ["O", "2a", 0.4286, 0.0073, 0.9082], ["O", "2a", 0.4534, 0.7349, 0.202]], "relaxed_in": "PBE", "starting_structure": "a measured one from the Crystallography Open Database", "before_relaxation": {"space_group": "P2_1", "cell": {"a": 7.218, "b": 9.254, "c": 8.864, "beta": 99.38}, "sites": [["Cs", "2a", 0.174, 0, 0.1749], ["La", "2a", 0.2978, 0.8346, 0.6973], ["P", "2a", 0.1474, 0.459, 0.544], ["P", "2a", 0.1946, 0.411, 0.2282], ["P", "2a", 0.4168, 0.6121, 0.0731], ["P", "2a", 0.4393, 0.2267, 0.6251], ["O", "2a", 0.005, 0.8675, 0.8175], ["O", "2a", 0.0374, 0.8892, 0.489], ["O", "2a", 0.1624, 0.5924, 0.6349], ["O", "2a", 0.2231, 0.4913, 0.3886], ["O", "2a", 0.2305, 0.54, 0.117], ["O", "2a", 0.2875, 0.3465, 0.6333], ["O", "2a", 0.3433, 0.3007, 0.2329], ["O", "2a", 0.3521, 0.0841, 0.5941], ["O", "2a", 0.3567, 0.6851, 0.9257], ["O", "2a", 0.423, 0.7828, 0.4651], ["O", "2a", 0.4263, 0.0062, 0.9106], ["O", "2a", 0.4607, 0.7361, 0.1993]]}}, "values": {"volume_Å3_per_atom": 16.98, "density_g_per_cm3": 3.19, "formation_energy_eV_per_atom": -2.468, "band_gap_eV": 5.06, "least_direct_gap_eV": 5.06, "magnetic_order": "none"}, "measured": ["Measured at an unlisted temperature: a = 7.218 Å, b = 9.254 Å, c = 8.864 Å and β = 99.38° (Sun et al., Acta Crystallographica E, 2004; COD 2203259). The relaxed volume is 4.6% larger. In the measured cell, the relaxed fractional coordinates put every atom within 0.09 Å of its measured place."], "notes_on_the_results": {"notes": ["Relaxed CsLaP₄O₁₂: space group P2_1, 36 atoms in the primitive cell, 16.98 Å³ per atom, 3.19 g/cm³", "Neighbours: Cs has 10 O at 3.07 to 3.86 Å [3 more O at 4.08 to 4.18 Å]. La has 8 O at 2.43 to 2.63 Å. P1, P2, P3 and P4 have 4 O at 1.49 to 1.64 Å. O1 has 1 P at 1.50 Å, 1 La at 2.56 Å and 2 Cs at 3.47 and 3.69 Å. O2, O3, O7 and O11 have 1 P at 1.50 Å, 1 La at 2.48 to 2.63 Å and 1 Cs at 3.07 to 3.35 Å. O4 and O6 have 2 P at 1.61 to 1.63 Å (131 to 143° apart). O5 and O12 have 2 P at 1.62 to 1.64 Å (130 to 132° apart) and 1 Cs at 3.24 to 3.58 Å. O8 and O10 have 1 P at 1.50 Å, 1 La at 2.43 to 2.58 Å and 1 Cs at 3.68 to 3.86 Å. O9 has 1 P at 1.49 Å and 1 La at 2.48 Å. The shortest Cs–P distance is 3.74 Å.", "Formation energy: −2.468 eV per atom, from bcc Cs (space group Im-3m), double hcp La (space group P6_3/mmc), black P (space group Cmce; measured enthalpies usually start from red P or else from white P, which lies higher) and O₂ molecules.", "Magnetism: no moments survive from a start with parallel spins.", "Band gap (PBE): 5.06 eV, direct, at a point near k = (0.5, 0, −0.17). The valence bands are as high at the zone-boundary point k = (0.5, 0, 0), to within 0.01 eV. The conduction bands are as low at the zone-boundary point k = (0, 0, 0.5), to within 0.01 eV. Here k is in the reciprocal axes of the conventional cell."]}, "run_times": {"this_calculation": ["The learned potential PET-MAD, first guess at the structure, which DFT may not use (36 atoms): 20 s on 4 vCPUs (AMD EPYC).", "VASP, PBE single point, 2 runs (36 atoms): 3.2 min (12 k-points, spin-polarised, light settings) and 3.6 min (36 k-points) on 32 vCPUs.", "The learned potential PET-OMat, finite-difference Hessian to precondition DFT's relaxation (36 atoms): 28 s on 4 vCPUs (Intel Xeon).", "VASP, PBE relaxation (36 atoms, 12 k-points, 5 steps): 5.5 min on 32 vCPUs (Intel Xeon).", "VASP, PBE single point with band energies (36 atoms, 16 k-points, bands at 104 k-points): 14 min on 32 vCPUs (Intel Xeon).", "Together these used 14 vCPU-hours."]}}